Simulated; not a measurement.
{"formula": "In2O3", "space_group": "Ia-3", "property": "point defect", "of": {"defect": "interstitial Cr"}, "method": {"name": "DD-RSH-CAM supercell at one k-point, with the atoms relaxed from where r²SCAN left them after a search in PBEsol, and corrected for its size, with r²SCAN's changes of energy in a larger supercell of 160 atoms", "program": "Our DFT code for the hybrid's energies, with VASP 6.6.1 for the search and the defect's orbitals, our DFT code for the band gap and the permittivities, and pydefect 0.10.1 for the correction", "known_error": "Only four levels of V to Ni in semiconductors were checked, which were 0.5 eV from measured ones on average and up to 1.2; those tests had no larger supercell and no relaxation in the hybrid. This method failed a later check on impurities of many sorts, though it would have passed without the cases in Ge. It missed 6 of 24 measured levels, and we allowed at most a fifth. With each missed one put at a band edge, it was off by 19% of the gap on average, and a guess of mid-gap by 28%. That leaves out 82 more, which it hadn't settled or hadn't been run for. Of the 17 in hosts other than Ge it missed 3, and was off by 14%, against that guess's 25%. Those checks against measurement, and any on this hybrid's levels in the notes, took its energies from VASP, and weren't repeated with our DFT code's, which are used here."}, "notes": ["Only its likeliest places were calculated, so a lower one may have been missed. Only the nearest neighbours are listed, so longer bonds may be left out.", "The remaining notes are on the crystal's structure and ground state.", "The gap of an oxide of Zn, Cd, In or tetravalent Sn in r²SCAN is often half the real one."], "caution": "Some of these results are doubtful; see the notes after them.", "values": {"host_band_gap_eV": 3.69, "stable_charges": null, "transition_levels": [{"charges": "+4/+3", "above_valence_band_eV": 0.17, "below_conduction_band_eV": 3.51}, {"charges": "+3/+2", "above_valence_band_eV": null, "below_conduction_band_eV": null}, {"charges": "+2/+1", "above_valence_band_eV": null, "below_conduction_band_eV": null}, {"charges": "+1/0", "above_valence_band_eV": null, "below_conduction_band_eV": null}], "capture_of_a_carrier": {"charge_before": 4, "captures": "electron", "zero_phonon_line_eV": 3.51, "relaxation_energy_eV": 1.69, "mean_phonon_energy_meV": 68, "huang_rhys_factor": 24.8, "classical_barrier_to_nonradiative_capture_eV": 0.5, "emission_peak_if_radiative_eV": 1.83, "emission_width_at_300_K_eV": 0.86}}, "structure": {"cell": {"a": 10.158}, "sites": [["In", "8a", 0, 0, 0], ["In", "24d", 0.2839, 0, 0.25], ["O", "48e", 0.0954, 0.1402, 0.6321]], "relaxed_in": "r²SCAN", "starting_structure": "a measured one from the Crystallography Open Database"}, "ground_state": {"method": "r²SCAN", "program": "our DFT code", "energy_above_hull_meV_per_atom": 0, "magnetic_order": "none"}, "notes_on_the_results": {"notes": ["Charges from +6 to +2 were calculated, in a supercell of 80 atoms whose images lie 10.2 Å apart. There, at one mean-value k-point, away from Γ, VASP relaxed 33 defect structures with PBEsol, and then, with r²SCAN, the best at each charge that the defect held. A relaxation stops, often at its first step in the second functional, once it is predicted to gain under 4 meV more in the first or 8 meV in the second, and that gain is counted. One that runs out of steps may have up to 50 meV left. The size correction (after Kumagai and Oba) uses a static permittivity of 10.5.", "VASP then relaxed the perfect cell and seven of the defect's structures in DD-RSH-CAM, on the same lattice. The perfect cell's atoms moved by up to 0.02 Å, which gained 0.04 eV, and the defect's structures were given the same moves beforehand. The valence-band top is the perfect cell's highest level, moved by r²SCAN's step from its k-point to the true top, and the gap of 3.7 eV is DD-RSH-CAM's by our DFT code. DD-RSH-CAM's share of exact exchange falls from 100% at short range to 23% at long range, which is the inverse of the crystal's electronic permittivity, and is half way between at 0.3 Å. Our DFT code then relaxed each of VASP's DD-RSH-CAM supercells further, with its own PAW files, starting from VASP's spins, and sought no other spin. The hybrid's structures, energies and forces, the potentials for its size corrections and the perfect cell's moves, gain and levels are all our DFT code's. VASP's runs give only the shapes and heights of the defect's orbitals, which decide whether a state counts, and the atoms' shares of the spin.", "With r²SCAN, VASP also relaxed the states that are stable or nearly so in a larger supercell, of 160 atoms whose images lie 14.4 Å apart, and corrected them likewise. That changed their energies by −0.44 eV at +4 and −0.33 eV at +3. DD-RSH-CAM wasn't run in that cell, and its energies at those charges are given the same changes. A still larger cell might move a level by up to as much again, either way.", "Not every state passed its checks in the larger supercell: at a charge of +5, not every run there finished and came to rest. So that cell gives no settled energy at a charge of +5. Any figure for that charge is only rough, and takes its change from the nearest states that passed, as −0.44 eV at +5.", "At so high a charge as +4 and +3, a cell of twice the volume isn't known to be more accurate than the first, so what rests on its change there is less sure.", "The charge +6 wasn't run in the larger supercell, and so has no change. With the nearest other charge's change instead, some of the results would differ. That leaves the list of stable charges unsettled.", "As the Fermi level rises through the gap, the defect's charge seems to go from +4 to +3, then +2, then +1, then 0. (+4/+3) lies 0.17 eV above the valence-band top and 3.51 eV below the conduction-band bottom. (+3/+2) isn't settled: at a charge of +2, a further electron may well be held like the one before it, but this method can't show by how much. (+2/+1) isn't settled: at a charge of +2, a further electron may well be held like the one before it, but this method can't show by how much. (+1/0) isn't settled: at a charge of +1, a further electron may well be held like the one before it, but this method can't show by how much. It isn't known whether the defect can turn negative.", "At a charge of +4, with two unpaired electrons and 93% of the atoms' spin on one Cr, it has 4 O at 1.73 to 1.93 Å, and one O atom has moved 0.7 Å towards it. At a charge of +3, with three unpaired electrons and 97% of the atoms' spin on one Cr, it has 6 O at 1.99 to 2.12 Å.", "At a charge of +4 the defect can capture an electron from the conduction-band bottom, which frees 3.51 eV. The atoms then move, and give 1.69 eV to phonons, so the emission peaks at 1.83 eV. Of that relaxation, 0.16 eV is the correction for the cell's size, mostly for the ions' polarisation beyond it. The motion and its forces are only those within the cell. By the forces that set off that motion, the phonons' mean energy is 68 meV, and so the Huang–Rhys factor is 25. That makes the band 0.80 eV wide at half its height in the cold, and 0.86 eV at 300 K. The two states' parabolas cross 0.50 eV up, which is the classical barrier to capture without light. Any error in DD-RSH-CAM's gap passes into these energies. Stiff modes rule the phonons' mean energy, so the Huang–Rhys factor is a lower bound. This isn't the light of a transition within Cr's own d or f shells, which wasn't calculated. This hybrid's light wasn't checked against measurement.", "At a charge of +4 and +2 at least one starting structure didn't settle, or rearranged the whole cell, and is left out. Where Cr has a partly filled d or f shell, its levels are less sure, since its starting structures and spins come from semilocal functionals, and a hybrid too can misplace such a shell. That near the valence-band top, and at so high a charge, (+4/+3) may not lie in the gap at all, given the error of the correction for the cell's size.", "These further numbers aren't settled. Another state at a charge of +2 isn't counted, since some of the charge is in a band. If it is counted, then by DD-RSH-CAM's own states, at +6, +5, +4, +3 and +2, (+3/+2) lies 0.08 eV inside the conduction band. The energy of so spread an electron depends on the cell. At its one k-point, the perfect crystal's lowest empty level lies 0.98 eV above the conduction-band bottom, and the electron gains up to 0.41 eV by exchange with itself.", "In the study in r²SCAN, the last hole at a charge of +4 is bound hardly more deeply, if at all, than one that traps itself in the perfect crystal, which gains 0.34 eV with its self-interaction avoided. So it may belong or pass to the host, and that charge may not be stable. In our tests on nine oxides of Zn, Cd or main-group metals, DD-RSH-CAM's gap was always wider than the measured one, by 0.7 eV on average. So this gap may be too wide, and levels may lie nearer one edge or both than is given."]}, "run_times": {"this_property": ["Our DFT code, r²SCAN DFPT permittivity and Born charges with their ground state (40 atoms, 3×3×3 k-mesh, further k-points of its own for the field's response): 66 s on 16 vCPUs (AMD EPYC).", "Our DFT code, RPA@r²SCAN dielectric matrix at one q-point with its ground state (40 atoms, 1 k-point, 2,186 empty bands, 100 eV screening cutoff): 75 s on 16 vCPUs (AMD EPYC).", "Our DFT code, DD-RSH-CAM single point (40 atoms, 3×3×3 k-mesh): 2.2 min on 16 vCPUs (AMD EPYC).", "Our DFT code, DD-RSH-CAM's screened stand-in single point with band energies (40 atoms, 3×3×3 k-mesh, bands at 4 k-points): 3.5 min on 32 vCPUs (AMD EPYC).", "Our DFT code, r²SCAN single point (40 atoms, 3×3×3 k-mesh): 7 s on 4 vCPUs (AMD EPYC).", "Our DFT code, HSE06 single point with band energies (40 atoms, 3×3×3 k-mesh, bands at 4 k-points): 1.7 min on 32 vCPUs (AMD EPYC).", "Our DFT code, r²SCAN single point with band energies (40 atoms, 32 k-points, bands at 4 k-points): 18 s on 4 vCPUs (AMD EPYC).", "Our DFT code, r²SCAN DFPT Γ-point phonons, permittivity and Born charges with their ground state (40 atoms, 3×3×3 k-mesh, further k-points of its own for the field's response): 2.6 min on 16 vCPUs (AMD EPYC).", "pydefect, finite-size charge corrections, 46 runs: 2 to 3 s each on 4 vCPUs, summing to 1.8 min.", "pydefect, finite-size charge corrections, 9 runs: 2 to 4 s each on 16 vCPUs, summing to 27 s.", "Our DFT code, DD-RSH-CAM single point of a supercell, 2 runs (1 k-point): 76 s (80 atoms) and 7.1 min (81 atoms, spin-polarised) on 16 vCPUs (Intel Xeon).", "Our DFT code, DD-RSH-CAM further relaxation of a supercell's atoms, 9 runs (1 k-point): from 3.5 min (80 atoms, 2 steps) to 30 min (81 atoms, spin-polarised, 8 steps) on 16 vCPUs (Intel Xeon), summing to 2.4 h.", "Its runs, timed or not, include those on the perfect crystal, and the semilocal search for the defect's structures."]}}